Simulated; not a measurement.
{"formula": "K2S2O6", "space_group": "P321", "property": "effective masses", "method": {"name": "r²SCAN without spin–orbit coupling or phonons, as the bare bands' conductivity masses, averaged over each edge's carriers at 300 K", "program": "The DFT code and BoltzTraP2 26.3.1", "known_error": "We have no test on bands as narrow as its holes', whose masses depend strongly on the functional, and whose real carriers often hop as small polarons, while in our tests the electrons' masses of 12 semiconductors were 8% off HSE06's."}, "notes": ["A carrier's mass is the harmonic mean over directions.", "The distance to the next band is the least at one k-point, among the states within 0.1 eV of the edge.", "Values are capped at 50 mₑ. A heavier mass is only rough, and the interpolation's noise can make it far too light.", "The remaining notes are on the crystal's structure and ground state.", "The gap in r²SCAN is typically 20 to 30% too narrow, by our tests."], "caution": "The crystal's structure or ground state is in some doubt; see the notes after the results.", "values": {"electron_mass_mₑ": 2.3, "electron_masses_by_direction_mₑ": {"in the ab plane": 3.1, "along c": 1.5}, "electron_density_of_states_mass_mₑ": 2.6, "effective_density_of_conduction_states_at_300_K_per_cm3": 1e+20, "conduction_bottom_at": "A", "distance_to_the_next_conduction_band_eV": 0.09, "hole_mass_mₑ": 3.1, "hole_masses_by_direction_mₑ": {"in the ab plane": "over 50", "along c": 1.0}, "hole_density_of_states_mass_mₑ": 9.8, "effective_density_of_valence_states_at_300_K_per_cm3": 7.7e+20, "valence_top_at": "A", "distance_to_the_next_valence_band_eV": 0.0}, "structure": {"cell": {"a": 9.763, "c": 6.31}, "sites": [["K", "3e", 0.2903, 0, 0], ["K", "3f", 0.616, 0, 0.5], ["S", "2c", 0, 0, 0.3263], ["S", "2d", "1/3", "2/3", 0.1057], ["S", "2d", "1/3", "2/3", 0.7623], ["O", "6g", 0.0259, 0.8703, 0.2658], ["O", "6g", 0.1672, 0.6011, 0.1615], ["O", "6g", 0.3015, 0.7928, 0.7018]], "relaxed_in": "r²SCAN", "starting_structure": "a calculated one from the Materials Project"}, "ground_state": {"method": "r²SCAN", "program": "dft", "energy_above_hull_meV_per_atom": 27, "magnetic_order": "none"}, "notes_on_the_results": {"notes": ["Holes, whose edge lies at A: 540 mₑ in the ab plane and 1.03 along c, with a harmonic mean of 3.09. Their density-of-states mass, with all bands and valleys, is 9.78 mₑ. At the edge's own wavevector, the next band lies 0.01 eV lower. Among the states within 0.1 eV of the edge, that vertical distance falls to zero.", "The remaining notes are on the crystal's structure and ground state.", "The crystal's relaxation moved far from the starting structure."]}, "run_times": {"this_property": ["r²SCAN single point with band energies, 5 runs (30 atoms, 36 k-points): from 17 s (bands at 24 k-points) to 80 s (bands at 320 k-points) on 16 vCPUs (AMD EPYC), summing to 4.0 min.", "r²SCAN single point with band energies (30 atoms, 36 k-points, bands at 1 k-point): 25 s on 4 vCPUs (AMD EPYC).", "BoltzTraP2, band interpolation and Boltzmann transport (30 atoms, 12 bands, 293 irreducible k-points): 6 s on 4 vCPUs (AMD EPYC).", "Together these used 66 vCPU-minutes."]}}